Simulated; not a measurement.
{"formula": "Fe3Nb(PO4)6", "space_group": "R3", "property": "magnetic moments under pressure", "method": {"name": "r²SCAN+U (U = 2.5 eV on Fe), from cells of slightly less and more volume with the shape and atoms relaxed, at 0 K", "program": "dft", "known_error": "In our tests of r²SCAN on three strongly magnetic metals, the net moment's fall with pressure was within 12% of the measured one in two of them, but three times too small in YFe₂, and in 29 crystals whose d ln m/d ln V was 1 or more, another meta-GGA found no magnetic order in half, and typically differed by a factor of two in the rest."}, "notes": ["The remaining notes are on the crystal's structure and ground state.", "r²SCAN+U can choose the wrong magnetic order, or give one to a crystal that really has none."], "caution": "The crystal's structure or ground state is in some doubt; see the notes after the results.", "structure": {"cell": {"a": 8.518, "c": 22.05}, "sites": [["Fe", "3a", 0, 0, 0], ["Fe", "3a", 0, 0, 0.219], ["Fe", "3a", 0, 0, 0.5065], ["Nb", "3a", 0, 0, 0.7214], ["P", "9b", 0.0087, 0.7197, 0.1114], ["P", "9b", 0.0502, 0.3835, 0.2758], ["O", "9b", -0.0126, 0.8033, 0.7702], ["O", "9b", 0.0139, 0.8201, 0.0536], ["O", "9b", 0.07, 0.2159, 0.5567], ["O", "9b", 0.0822, 0.2254, 0.2659], ["O", "9b", 0.1362, 0.4854, 0.6144], ["O", "9b", 0.1474, 0.4814, 0.3347], ["O", "9b", 0.1774, 0.7197, 0.8309], ["O", "9b", 0.1949, 0.742, 0.1215]], "relaxed_in": "r²SCAN+U (U = 2.5 eV on Fe)", "starting_structure": "a calculated one from the Alexandria database"}, "values": {"log_moment_slope_with_log_volume": 0.39, "hydrostatic_bulk_modulus_GPa": 36.0}, "ground_state": {"method": "r²SCAN+U", "program": "dft", "energy_above_hull_meV_per_atom": 119, "magnetic_order": "ferrimagnetic"}, "notes_on_the_results": {"notes": ["With 2% less and more volume (steps of 0.02 in ln V), and the shape and atoms relaxed, in the same magnetic order, the pressure changes by +0.75 and −0.69 GPa, which is a bulk modulus of 36.0 GPa. Each 1% of volume changes a by 0.34% and c by 0.31%.", "The integral of the spin density's size, which is 0.53 μB per atom, changes by −0.83% when squeezed and by +0.71% when stretched, so d ln m/d ln V is 0.39. The net moment doesn't change.", "The remaining notes are on the crystal's structure and ground state.", "The Fe ions lie on a symmetry axis and, by a rough count from the net moment, may have their d level partly filled. Uniform strains that split it led to no clearly lower state, but no run started from a Jahn–Teller distortion that alternates from ion to ion. So r²SCAN+U could have missed a gap that needs such a distortion, or an order of the orbitals or charges.", "The ground state's Fermi level lies about 0.5 eV below a gap of about 2.1 eV, with 4 holes between them for every 34 atoms.", "The crystal comes out as a metal with its U, which suits insulators: a U favours moments, and an order of charges or orbitals that would open a gap can be missed."]}, "run_times": {"this_property": ["r²SCAN+U relaxation in a fixed cell, 7 runs (34 atoms, 6×6×6 k-mesh, spin-polarised): from 2.5 min (4 steps) to 4.8 min (9 steps) on 16 vCPUs (AMD EPYC), summing to 26 min."]}}